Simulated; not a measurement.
{"formula": "Ga2Te3", "space_group": "Cc", "property": "quasiparticle band gap", "method": {"name": "G₀W₀ from r²SCAN, without phonons or spin–orbit coupling, but for the values that name the coupling", "program": "dft", "known_error": "In our tests on 16 semiconductors with heavy atoms, none an oxide, G₀W₀ from r²SCAN missed the measured band gap by 0.2 eV on average without spin–orbit coupling, and by 0.13 with it."}, "notes": ["For the gap with spin–orbit coupling, each band edge is moved as the coupling moves it in r²SCAN.", "The DFT code gives the quasiparticle levels, and our own scripts extrapolate them in plane waves and k-points and interpolate them onto a denser mesh of k-points.", "Coordinates of k are in the reciprocal axes of the conventional cell."], "values": {"band_gap_eV": 1.59, "gap_type": "indirect", "valence_top_at": "Γ", "conduction_bottom_at": "near k = (0.36, 1, −0.35)", "least_direct_gap_eV": 1.74, "least_direct_gap_at": "Γ", "numerical_error_eV": 0.07, "quasiparticle_weight_at_valence_top": 0.76, "quasiparticle_weight_at_conduction_bottom": 0.78, "gap_between_the_same_states_in_r²SCAN_eV": 0.97, "gap_between_the_same_states_with_bare_exchange_eV": 6.0, "band_gap_with_spin_orbit_eV": 1.43, "least_direct_gap_with_spin_orbit_eV": 1.57}, "measured": ["Measured on Ga2Te3 (sphalerite, F-43m): band gap 1.35 eV (298 K).", "Measured on Ga2Te3 (F-43m): band gap 1.1 eV (298 K).", "Measured on Ga2Te3 (sphalerite type, F-43m): band gap 1.1 eV."], "structure": {"cell": {"a": 7.231, "b": 12.634, "c": 7.21, "beta": 108.83}, "sites": [["Ga", "4a", 0, 0.0866, 0], ["Ga", "4a", 0.0283, 0.2497, 0.5032], ["Te", "4a", 0.1275, 0.4176, 0.3581], ["Te", "4a", 0.1384, 0.2637, 0.8915], ["Te", "4a", 0.1697, 0.0772, 0.3873]], "relaxed_in": "r²SCAN+rVV10", "starting_structure": "a calculated one from the Materials Project"}, "ground_state": {"method": "r²SCAN+rVV10", "program": "dft", "energy_above_hull_meV_per_atom": 0, "band_gap_eV": 0.94, "band_gap_with_spin_orbit_eV": 0.78, "magnetic_order": "none"}, "notes_on_the_results": {"notes": ["G₀W₀ starts from r²SCAN without rVV10, whose gap on this structure is 0.97 eV.", "On 24 k-points, with the screening and the empty bands cut off at 100 eV, G₀W₀'s gap is an unconverged 1.49 eV. Extrapolating the mesh, from 8 and 24 points, changes that by +0.06 eV. Extrapolating the basis, by runs with harder PAW files and cutoffs of up to 260 eV on a coarser mesh, and by a remainder that is fitted to higher cutoffs in small cells, changes it by +0.05 eV. An edge lies between the mesh's points, where the correction is interpolated. The numerical error is about ±0.07 eV, mostly from the basis."]}, "run_times": {"this_property": ["G₀W₀@r²SCAN quasiparticle energies with their ground state, 3 runs (10 atoms): from 19 s (4 k-points, 782 bands, 100 eV screening cutoff) to 62 s (4 k-points, 851 bands, 105 eV screening cutoff) on 4 vCPUs (AMD EPYC), summing to 1.9 min.", "G₀W₀@r²SCAN quasiparticle energies with their ground state, 2 runs (10 atoms): 30 s (4 k-points, 1,590 bands, 165 eV screening cutoff) and 47 s (24 k-points, 782 bands, 100 eV screening cutoff) on 16 vCPUs (AMD EPYC).", "G₀W₀@r²SCAN quasiparticle energies with their ground state (10 atoms, 4 k-points, 3,057 bands, 260 eV screening cutoff): 74 s on 60 vCPUs (Intel Xeon).", "r²SCAN+rVV10 single point with band energies, 2 runs (10 atoms, 36 k-points): 16 s (bands at 6 k-points) and 16 s (bands at 2 k-points) on 4 vCPUs (AMD EPYC).", "r²SCAN single point, 2 runs (10 atoms): 14 s (36 k-points) and 27 s (5×5×5 k-mesh) on 4 vCPUs (AMD EPYC).", "r²SCAN single point with band energies (10 atoms, 36 k-points, bands at 79 k-points): 18 s on 16 vCPUs (AMD EPYC).", "r²SCAN single point with band energies, 2 runs (10 atoms, 36 k-points): 24 s (bands at 30 k-points) and 26 s (bands at 46 k-points) on 4 vCPUs (AMD EPYC).", "r²SCAN+SOC single point with band energies (10 atoms, 36 k-points, with a search for the band edges over many further k-points): 30 s on 16 vCPUs (AMD EPYC).", "r²SCAN single point with band energies (10 atoms, 36 k-points, bands at 2 k-points): 12 s on 4 vCPUs (AMD EPYC).", "Together these used 2.1 vCPU-hours."]}}